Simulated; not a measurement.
{"formula": "RbNa(BH4)2", "space_group": "P3m1", "property": "effective masses", "method": {"name": "r²SCAN without spin–orbit coupling or phonons, as the bare bands' conductivity masses, averaged over each edge's carriers at 300 K", "program": "The DFT code and BoltzTraP2 26.3.1", "known_error": "We have no test on bands as narrow as its holes', whose masses depend strongly on the functional, and whose real carriers often hop as small polarons, while in our tests the electrons' masses of 12 semiconductors were 8% off HSE06's."}, "notes": ["A carrier's mass is the harmonic mean over directions.", "The distance to the next band is the least at one k-point, among the states within 0.1 eV of the edge.", "Spin–orbit coupling splits a degenerate valence top, and can make the holes' density-of-states mass lighter.", "The remaining notes are on the crystal's structure and ground state.", "The gap in r²SCAN is typically 20 to 30% too narrow, by our tests."], "values": {"electron_mass_mₑ": 0.79, "electron_masses_by_direction_mₑ": {"in the ab plane": 0.69, "along c": 1.1}, "electron_density_of_states_mass_mₑ": 0.8, "effective_density_of_conduction_states_at_300_K_per_cm3": 1.8e+19, "conduction_bottom_at": "Γ", "distance_to_the_next_conduction_band_eV": 1.02, "hole_mass_mₑ": 13, "hole_masses_by_direction_mₑ": {"in the ab plane": 10, "along c": 29}, "hole_density_of_states_mass_mₑ": 27, "effective_density_of_valence_states_at_300_K_per_cm3": 3.4e+21, "valence_top_at": "Γ", "distance_to_the_next_valence_band_eV": 0.0}, "structure": {"cell": {"a": 4.809, "c": 7.234}, "sites": [["Rb", "1a", 0, 0, 0], ["Na", "1b", "1/3", "2/3", 0.4603], ["B", "1b", "1/3", "2/3", 0.8106], ["B", "1c", "2/3", "1/3", 0.3096], ["H", "1b", "1/3", "2/3", 0.9797], ["H", "1c", "2/3", "1/3", 0.1413], ["H", "3d", 0.4721, 0.5279, 0.7558], ["H", "3d", 0.8053, 0.1947, 0.3677]], "relaxed_in": "r²SCAN", "starting_structure": "a calculated one from the Alexandria database"}, "ground_state": {"method": "r²SCAN", "program": "dft", "energy_above_hull_meV_per_atom": 14, "magnetic_order": "none"}, "notes_on_the_results": {"notes": ["Two bands meet at the valence top, to within 5 meV."]}, "run_times": {"this_property": ["r²SCAN single point with band energies, 2 runs (12 atoms, 72 k-points): 6 s (bands at 1 k-point) and 9 s (bands at 54 k-points) on 4 vCPUs (Intel Xeon).", "r²SCAN single point with band energies, 4 runs (12 atoms, 72 k-points): from 7 s (bands at 277 k-points) to 9 s (bands at 320 k-points) on 16 vCPUs (Intel Xeon), summing to 31 s.", "BoltzTraP2, band interpolation and Boltzmann transport (12 atoms, 6 bands, 540 irreducible k-points): 7 s on 4 vCPUs (AMD EPYC).", "Together these used 9.7 vCPU-minutes."]}}